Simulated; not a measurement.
{"formula": "Cs2NaSmCl6", "space_group": "Fm-3m", "property": "Seebeck coefficient against doping and temperature", "of": {"carriers": "holes"}, "method": {"name": "Boltzmann equation at a constant relaxation time, on HSE06's bands without spin–orbit coupling, as our own script fitted them to its levels and r²SCAN's", "program": "Our DFT code and BoltzTraP2 26.3.1", "known_error": "In our only tests with gaps over 1 eV in r²SCAN, on three oxides and TiCoSb, whose gaps reach 2.2 eV, it fell short of all 14 measured coefficients, typically by a third. Those tests were with spin–orbit coupling."}, "notes": ["BoltzTraP2 interpolated the bands from 38 k-points that symmetry leaves distinct, and misses further points near the edges by about 2 meV.", "Each mass is that of one parabolic band with as many holes and the same conductivity or Seebeck coefficient.", "While one sign of carrier conducts, the coefficient depends on how the relaxation time changes with energy, and not on its length. The second set of values has scattering in proportion to the density of states, which in doped crystals missed measurements by more, nearly always falling short, and sometimes had the wrong sign.", "Doping only moves the Fermi level in the static crystal's bands, which is crude at 10²¹ per cm³. Phonon drag and polarons are left out, and whether the crystal can be so doped or so heated isn't calculated.", "The remaining notes are on the crystal's structure and ground state.", "Sm is calculated as trivalent, with its 4f electrons held in the core, so their moment and levels are left out. Its PAW file is pslibrary's, regenerated with an added f projector that was set by agreement with VASP.", "Sm's empty 4f level may really lie below the conduction band, and narrow the gap.", "The gap in r²SCAN+rVV10 is usually too narrow, unless a real 4f level lies inside it."], "caution": "Some of these results are doubtful; see the notes after them.", "structure": {"cell": {"a": 10.742}, "sites": [["Cs", "8c", 0.25, 0.25, 0.25], ["Na", "4a", 0, 0, 0], ["Sm", "4b", 0.5, 0.5, 0.5], ["Cl", "24e", 0.2511, 0, 0]], "relaxed_in": "r²SCAN+rVV10", "starting_structure": "a calculated one from the Materials Project"}, "values": {"net_doping_per_cm3": [1e+18, 1e+19, 1e+20, 1e+21], "seebeck_coefficient_microvolt_per_K": {"300 K": [744, 546, 347, 150], "600 K": [800, 602, 403, 205], "900 K": [839, 640, 442, 245]}, "seebeck_coefficient_with_scattering_by_density_of_states_microvolt_per_K": {"300 K": [730, 531, 334, 139], "600 K": [779, 581, 382, 182], "900 K": [810, 612, 413, 214]}, "conductivity_over_relaxation_time_1e18_per_ohm_m_s": {"300 K": [0.012, 0.12, 1.2, 12], "600 K": [0.011, 0.11, 1.1, 10], "900 K": [0.0089, 0.089, 0.88, 8.4]}, "fermi_level_below_the_valence_band_top_eV": {"300 K": [-0.17, -0.11, -0.05, 0.03], "600 K": [-0.38, -0.26, -0.14, -0.01], "900 K": [-0.61, -0.43, -0.25, -0.07]}, "conductivity_mass_in_electron_masses": {"300 K": [2.3, 2.3, 2.3, 2.3], "600 K": [2.6, 2.6, 2.6, 2.8], "900 K": [3.2, 3.2, 3.2, 3.3]}, "seebeck_mass_in_electron_masses": {"300 K": [7.0, 7.0, 6.9, 6.1], "600 K": [5.4, 5.4, 5.3, 5.0], "900 K": [4.8, 4.8, 4.8, 4.7]}, "highest_power_factor_over_relaxation_time_1e10_W_per_m_K2_s": {"300 K": 28, "600 K": 43, "900 K": 51}, "doping_at_that_power_factor_per_cm3": {"300 K": 7e+20, "600 K": 1e+21, "900 K": 1e+21}, "seebeck_coefficient_at_that_power_factor_microvolt_per_K": {"300 K": 176, "600 K": 205, "900 K": 245}, "gap_of_these_bands_eV": 6.4}, "ground_state": {"method": "r²SCAN+rVV10", "program": "our DFT code", "energy_above_hull_meV_per_atom": 0, "magnetic_order_without_4f_moments": "none"}, "notes_on_the_results": {"notes": ["The bands are r²SCAN's, corrected by a fit to HSE06's own levels at 42 k-points. Near the edges the fit misses a point that is left out of it by about 1 meV, on average.", "The bands have a gap of 6.40 eV, against a gap of 5.54 eV in r²SCAN. The 4f electrons of Sm are held in the core. That leaves out their moments, which would scatter the carriers, and their levels, which may lie in the gap and trap them.", "Within 0.3 eV of their top, the valence bands have maxima at Γ (one valley, shared by 3 bands) and at Γ (one valley, shared by 3 bands, 0.18 eV lower).", "These bands leave out spin–orbit coupling, which our DFT code can't give with the PAW files that we made to hold 4f in the core. It would change the coefficient wherever it splits or moves a band's edge, and may well split the holes', which several bands share. In VASP's r²SCAN, the bands have a gap of 5.48 eV with it, and a gap of 5.56 eV without.", "The highest power factor is sought among the dopings of 10¹⁷ to 10²¹ per cm³ that give the coefficient the carriers' own sign, and leave the Fermi level within 0.5 eV of the gap. At 600 and 900 K it is still rising at one of those limits."]}, "run_times": {"this_property": ["Our DFT code, r²SCAN single point, 2 runs (10 atoms): 7 s (3×3×3 k-mesh) and 8 s (5×5×5 k-mesh) on 4 vCPUs (Intel Xeon).", "Our DFT code, r²SCAN single point with band energies, 5 runs (10 atoms, 3×3×3 k-mesh): from 7 s (bands at 2 k-points) to 32 s (bands at 51 k-points) on 4 vCPUs (Intel Xeon), summing to 67 s.", "Gaussian-process model of a hybrid's correction to the bands, 3 runs: 1 to 2 s each on 4 vCPUs (AMD EPYC), summing to 5 s.", "Our DFT code, HSE06 single point with band energies, 2 runs (10 atoms, 16 k-points, light settings): 66 s (bands at 11 k-points) and 3.9 min (bands at 28 k-points) on 16 vCPUs (Intel Xeon).", "BoltzTraP2, band interpolation and Boltzmann transport (10 atoms, 18 bands, 38 irreducible k-points): 6 s on 4 vCPUs (AMD EPYC).", "BoltzTraP2, band interpolation and search for valleys (10 atoms, 18 bands, 38 irreducible k-points): 2 s on 4 vCPUs (AMD EPYC).", "Together these used 86 vCPU-minutes."]}}